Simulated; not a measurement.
{"series": "W through openings in monolayer 1H-MoTe₂", "what_changes": "the opening", "about": "These values are gathered from the members' own records, and the series may have further members that aren't given here. A pair of members is compared in the methods that have both. The methods disagree on it if two put it in opposite orders, each by more than any stated margin, and it's otherwise too close to tell if one is within that margin. Signs are counted likewise. A percentage is null where the mean size is within the margin. Agreement between methods doesn't show that they're right.", "quantities": [{"quantity": "the barrier for one neutral atom to pass through, from where it lands on the upper face (0 where it falls into the opening; a low one can hide a deep trap, as it leaves out the energy to get away), in eV", "methods_and_checks": ["Plane-wave PAW DFT in our DFT code, on a neutral, free-standing sheet. r²SCAN+rVV10 (in TaS₂ and NbS₂, rev-vdW-DF2) relaxed the minima and paths, which the learned potential PET-MAD-S 1.6 proposed, and the other functionals are single points at its structures. The barriers are unchecked, as we found no measured one for a metal's passage through a known opening. Against related measurements, mostly on supported sheets or bulk crystals, r²SCAN+rVV10 missed two of our marks. Taking a top under the free atom's energy plus 0.3 eV as passable, it gave 4 of 5 reported outcomes (3 of them inferred with DFT's help), but not the only one that was blocked, Au at bilayer silica. For K on graphene it gave a binding 46% (0.46 eV) stronger, and a height just over 7% lower, than those on graphite, against marks of 25% and 7%. It met our marks on 6 bond lengths in graphene's holes (1.2% off on average; 4 are EXAFS fits of N-doped carbon powders) and on adatoms' sites and magnetism (5 of 6 right, but not Co's site). The search can miss a lower path or minimum. A second one, with other random starts and twice the effort, moved 5 of 58 random cases' barriers by over 0.1 eV: one down by 0.4 eV (53%), and four up by 8 to 14%. Another learned potential led DFT to a barrier over 0.1 eV lower in 2 of 27 (by 4 to 5%), and to such a deeper minimum in 1 of 28 (by 7% of its binding). Cells about twice as large moved 10 barriers by 0.05 eV on average (1.5% of their mean, but 45% of the smallest), and their binding energies by up to 7%, though the cases that depend most on the k-mesh weren't among them. In 4 cases VASP, on the same structures, differed by up to 0.02 eV in the barrier (at most 8%) and up to 0.13 eV in the binding energy (29% of that one)."], "members": [{"member": "O in place of one Te of the upper face", "note": "In r²SCAN+rVV10 the cell's moment is 0 μB at the upper landing and 4 at the top, so the barrier assumes that the spin changes freely on the way. The top is a crossing of two electronic states, and not a smooth saddle. Other functionals would put that crossing elsewhere, so their single points there are probably too low.", "r²SCAN+rVV10": 4.91, "HSE06+rVV10": 5.53, "rev-vdW-DF2": 5.0, "RPBE": 4.44}, {"member": "no defect", "note": "A trap lies on the path, out of which the atom has to climb about 4.5 eV in r²SCAN+rVV10, more than the barrier from above. In r²SCAN+rVV10 the cell's moment is 6 μB at the upper landing and 4 at the top, so the barrier assumes that the spin changes freely on the way.", "r²SCAN+rVV10": 0.37, "HSE06+rVV10": 0.31, "rev-vdW-DF2": 0.12, "RPBE": 0.31}, {"member": "one Mo vacancy", "note": "A trap lies on the path, out of which the atom has to climb about 7.5 eV in r²SCAN+rVV10, more than the barrier from above. In r²SCAN+rVV10 the opening holds the atom 9.9 eV more tightly than the perfect sheet does, so getting away costs more than passing.", "r²SCAN+rVV10": 0.12, "HSE06+rVV10": 0.01, "rev-vdW-DF2": 0.25, "RPBE": 0.22}, {"member": "one Te vacancy in the upper face", "note": "On the way from below the atom meets a trap, out of which it has to climb about 2.3 eV in r²SCAN+rVV10, more than the barrier from that side. A negative barrier means that those single points put the top's structure under the landing's, so that they show no barrier at that structure. In r²SCAN+rVV10 the cell's moment is 0 μB at the upper landing and 4 at the top, so the barrier assumes that the spin changes freely on the way.", "r²SCAN+rVV10": 4.52, "HSE06+rVV10": 4.33, "rev-vdW-DF2": 4.98, "RPBE": 4.57}, {"member": "two Te vacancies, one in each face and as close as they can be", "note": "In r²SCAN+rVV10 the opening holds the atom 4.4 eV more tightly than the perfect sheet does, so getting away costs more than passing. The top is a crossing of two electronic states, and not a smooth saddle. Other functionals would put that crossing elsewhere, so their single points there are probably too low.", "r²SCAN+rVV10": 0.95, "HSE06+rVV10": 1.01, "rev-vdW-DF2": 0.94, "RPBE": 0.9}], "agreement": {"margin": 0.1, "all methods": {"on_each_member's_sign": {"agree": 4, "disagree": 0, "too_close_to_tell": 1}, "on_each_pair's_order": {"agree": 8, "disagree": 2}}, "HSE06+rVV10 against r²SCAN+rVV10": {"on_each_member's_sign": {"agree": 4, "disagree": 0, "too_close_to_tell": 1}, "on_each_pair's_order": {"agree": 10, "disagree": 0}, "mean_difference": 0.064, "mean_absolute_difference_as_percent_of_the_mean_size": 9.6, "mean_absolute_difference_in_changes_between_members_as_percent_of_their_mean_size": 13.0}, "rev-vdW-DF2 against r²SCAN+rVV10": {"on_each_member's_sign": {"agree": 5, "disagree": 0}, "on_each_pair's_order": {"agree": 8, "disagree": 1, "too_close_to_tell": 1}, "mean_difference": 0.084, "mean_absolute_difference_as_percent_of_the_mean_size": 8.6, "mean_absolute_difference_in_changes_between_members_as_percent_of_their_mean_size": 11.4}, "RPBE against r²SCAN+rVV10": {"on_each_member's_sign": {"agree": 5, "disagree": 0}, "on_each_pair's_order": {"agree": 8, "disagree": 1, "too_close_to_tell": 1}, "mean_difference": -0.086, "mean_absolute_difference_as_percent_of_the_mean_size": 6.7, "mean_absolute_difference_in_changes_between_members_as_percent_of_their_mean_size": 9.1}}}, {"quantity": "the atom's binding energy in the deepest minimum that was found at the opening with the sheet's atoms in their places, from the free atom (positive where it binds), in eV", "methods_and_checks": ["Plane-wave PAW DFT in our DFT code, on a neutral, free-standing sheet. r²SCAN+rVV10 (in TaS₂ and NbS₂, rev-vdW-DF2) relaxed the minima and paths, which the learned potential PET-MAD-S 1.6 proposed, and the other functionals are single points at its structures. The barriers are unchecked, as we found no measured one for a metal's passage through a known opening. Against related measurements, mostly on supported sheets or bulk crystals, r²SCAN+rVV10 missed two of our marks. Taking a top under the free atom's energy plus 0.3 eV as passable, it gave 4 of 5 reported outcomes (3 of them inferred with DFT's help), but not the only one that was blocked, Au at bilayer silica. For K on graphene it gave a binding 46% (0.46 eV) stronger, and a height just over 7% lower, than those on graphite, against marks of 25% and 7%. It met our marks on 6 bond lengths in graphene's holes (1.2% off on average; 4 are EXAFS fits of N-doped carbon powders) and on adatoms' sites and magnetism (5 of 6 right, but not Co's site). The search can miss a lower path or minimum. A second one, with other random starts and twice the effort, moved 5 of 58 random cases' barriers by over 0.1 eV: one down by 0.4 eV (53%), and four up by 8 to 14%. Another learned potential led DFT to a barrier over 0.1 eV lower in 2 of 27 (by 4 to 5%), and to such a deeper minimum in 1 of 28 (by 7% of its binding). Cells about twice as large moved 10 barriers by 0.05 eV on average (1.5% of their mean, but 45% of the smallest), and their binding energies by up to 7%, though the cases that depend most on the k-mesh weren't among them. In 4 cases VASP, on the same structures, differed by up to 0.02 eV in the barrier (at most 8%) and up to 0.13 eV in the binding energy (29% of that one)."], "members": [{"member": "O in place of one Te of the upper face", "note": "In its deepest minimum the guest has opened a bond of the sheet, and pushed one Mo 1.5 Å from its site. That minimum still counts, as each atom keeps at least half of its bonds. The top is a crossing of two electronic states, and not a smooth saddle. Other functionals would put that crossing elsewhere, so their single points there are probably too low.", "r²SCAN+rVV10": 5.73, "HSE06+rVV10": 6.45, "rev-vdW-DF2": 6.09, "RPBE": 4.77}, {"member": "no defect", "note": "In its deepest minimum the guest has opened a bond of the sheet, and pushed one Mo 1.7 Å from its site. That minimum still counts, as each atom keeps at least half of its bonds.", "r²SCAN+rVV10": 5.65, "HSE06+rVV10": 6.36, "rev-vdW-DF2": 6.06, "RPBE": 4.78}, {"member": "one Mo vacancy", "r²SCAN+rVV10": 11.58, "HSE06+rVV10": 11.95, "rev-vdW-DF2": 11.98, "RPBE": 10.82}, {"member": "one Te vacancy in the upper face", "r²SCAN+rVV10": 6.12, "HSE06+rVV10": 6.44, "rev-vdW-DF2": 6.6, "RPBE": 5.37}, {"member": "two Te vacancies, one in each face and as close as they can be", "note": "The top is a crossing of two electronic states, and not a smooth saddle. Other functionals would put that crossing elsewhere, so their single points there are probably too low.", "r²SCAN+rVV10": 6.06, "HSE06+rVV10": 6.35, "rev-vdW-DF2": 6.67, "RPBE": 5.46}], "agreement": {"margin": 0.1, "all methods": {"on_each_member's_sign": {"agree": 5, "disagree": 0}, "on_each_pair's_order": {"agree": 4, "disagree": 0, "too_close_to_tell": 6}}, "HSE06+rVV10 against r²SCAN+rVV10": {"on_each_member's_sign": {"agree": 5, "disagree": 0}, "on_each_pair's_order": {"agree": 4, "disagree": 0, "too_close_to_tell": 6}, "mean_difference": 0.482, "mean_absolute_difference_as_percent_of_the_mean_size": 6.9, "mean_absolute_difference_in_changes_between_members_as_percent_of_their_mean_size": 10.2}, "rev-vdW-DF2 against r²SCAN+rVV10": {"on_each_member's_sign": {"agree": 5, "disagree": 0}, "on_each_pair's_order": {"agree": 8, "disagree": 0, "too_close_to_tell": 2}, "mean_difference": 0.452, "mean_absolute_difference_as_percent_of_the_mean_size": 6.4, "mean_absolute_difference_in_changes_between_members_as_percent_of_their_mean_size": 4.7}, "RPBE against r²SCAN+rVV10": {"on_each_member's_sign": {"agree": 5, "disagree": 0}, "on_each_pair's_order": {"agree": 8, "disagree": 0, "too_close_to_tell": 2}, "mean_difference": -0.788, "mean_absolute_difference_as_percent_of_the_mean_size": 11.2, "mean_absolute_difference_in_changes_between_members_as_percent_of_their_mean_size": 6.9}}}]}